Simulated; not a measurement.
{"formula": "BaIrF6", "space_group": "R-3m", "property": "refractive index and optical absorption", "method": {"name": "r²SCAN by independent particles, moved to HSE06's gap, without excitons, local fields, phonons or spin–orbit coupling", "program": "dft", "known_error": "We have no test on magnets, and in our tests on 54 other crystals with direct gaps over 1.2 eV, it missed the refractive index measured below the gap by 3% on average."}, "notes": ["Spin–orbit coupling, which is left out, may change the gap and this spectrum.", "The onsets share the error of HSE06's gap. In our one test on a magnet of a 4d or 5d metal HSE06's gap was about 2 eV wider than the measured one, and in 44 magnetic insulators of 3d metals it missed by 0.7 eV on average.", "Coordinates of k are in the reciprocal axes of the conventional cell.", "The remaining notes are on the crystal's structure and ground state.", "The magnetic orders were compared without spin–orbit coupling, which is strong on Ir, and can change which is lowest.", "r²SCAN can choose the wrong magnetic order, or give one to a crystal that really has none."], "caution": "Some of these results are doubtful; see the notes after them.", "structure": {"cell": {"a": 7.487, "c": 7.287}, "sites": [["Ba", "3a", 0, 0, 0], ["Ir", "3b", 0, 0, 0.5], ["F", "18h", 0.1174, 0.8826, 0.666]], "relaxed_in": "r²SCAN", "starting_structure": "a calculated one from the Alexandria database"}, "values": {"refractive_index_at_long_wavelengths": 1.67, "electronic_permittivity": 2.77, "refractive_index_at_589_nm": 1.76, "refractive_index_at_589_nm_by_polarisation": {"across c": 1.75, "along c": 1.77}, "birefringence_at_long_wavelengths": 0.068, "birefringence_at_589_nm": 0.078, "abbe_number": null, "onset_of_direct_absorption_at_1_per_μm_eV": 2.23, "onset_above_band_gap_eV": 0.08, "onset_of_direct_absorption_at_10_per_μm_eV": 2.34, "direct_absorption_at_589_nm_per_μm": 0, "efficiency_of_an_ideal_solar_cell_0.5_μm_thick_by_direct_absorption_percent": 6.3}, "ground_state": {"method": "r²SCAN", "program": "dft", "energy_above_hull_meV_per_atom": 0, "magnetic_order": "ferromagnetic", "kind_of_order_is_decided_in_this_method": false}, "notes_on_the_results": {"notes": ["Every transition is moved up by 1.60 eV, which makes the least direct gap 2.15 eV, as in HSE06. That is also its band gap.", "The transition across r²SCAN's least direct gap, at the zone-boundary point k = (0.5, 0.5, 0), is forbidden or nearly so: its Kane energy 2|p|²/m is under 0.01 eV. No transition at that point up to 3.0 eV higher has a mean Kane energy of 1 eV.", "The polarisations' onsets lie close together: their spread, from where one reaches 1 per μm to where all do, is 0.07 eV.", "Up to 9 eV, the mean ε₂, smoothed, has peaks of 0.81 at 2.4 eV, 0.77 at 5.5 eV and 1.7 at 6.3 eV.", "The mean index doesn't rise from 656 nm to 486, where it is 1.71 and 1.56, so it has no Abbe number.", "Sunlight (AM1.5G) offers 11.6 mA/cm² above the band gap of 2.15 eV, of which a film 500 nm thick on a mirror, with no reflection at its front, absorbs 3.7. With only the radiative loss of a perfect absorber with that gap, a film's efficiency would be 6.3%. That is as uncertain as the absorption near the edge.", "The shift exceeds the gap that it corrects, so the strength of the absorption near the edge is uncertain. Where that absorption is strong, the index is uncertain too, even at long wavelengths. In a magnet one shift for all transitions is crude, and those within an ion's own shell, which colour many such crystals, are missing. Its magnetic order, with its orbitals, has less symmetry than the given structure, and so adds to any difference between polarisations. Domains, or warmth, would average that part out. If p, d or f levels of Ir form a band edge, spin–orbit coupling mixes them, which can brighten a weak or forbidden transition, though not one that parity forbids.", "The order of its spins splits polarisations that the given structure makes alike, so the spread of the onsets is unsure, and the birefringence may owe something to that order.", "The remaining notes are on the crystal's structure and ground state.", "The magnetic order is undecided, since the lowest states are too close to rank with confidence.", "A distortion to a lower symmetry strains the crystal by up to 2.7% and shifts atoms by up to 0.01 Å, which is averaged out in the structure that is given.", "Without a U, the gap in r²SCAN of a compound with moments on an open d shell can be several times too narrow."]}, "run_times": {"this_property": ["HSE06 single point with band energies (8 atoms, 75 k-points, bands at 5 k-points, spin-polarised): 24 s on 16 vCPUs (AMD EPYC).", "r²SCAN single point with independent-particle optics, 2 runs (8 atoms, 360 k-points, spin-polarised): 27 s (1 k-point for the optics, 22 empty bands) and 3.3 min (36 empty bands) on 16 vCPUs (AMD EPYC).", "Together these used 67 vCPU-minutes."]}}